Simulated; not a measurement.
{"formula": "Na3MnCl6", "space_group": "P2_1/c", "property": "band gap", "method": {"name": "HSE06, without phonons or spin–orbit coupling", "program": "dft", "known_error": "In our tests on 44 magnetic insulators of 3d metals, HSE06 missed the measured gap, mostly an edge of absorption, by 0.7 eV on average, and was usually too wide."}, "notes": ["The remaining notes are on the crystal's structure and ground state.", "r²SCAN+U can choose the wrong magnetic order, or give one to a crystal that really has none."], "caution": "The crystal's structure or ground state is in some doubt; see the notes after the results.", "structure": {"cell": {"a": 6.559, "b": 7.207, "c": 11.36, "beta": 121.95}, "sites": [["Na", "2a", 0, 0, 0], ["Na", "4e", 0.1956, 0.0878, 0.7382], ["Mn", "2d", 0.5, 0, 0.5], ["Cl", "4e", 0.1625, 0.1679, 0.4529], ["Cl", "4e", 0.2406, 0.7002, 0.4144], ["Cl", "4e", 0.4147, 0.0587, 0.2765]], "relaxed_in": "r²SCAN+U (U = 1.7 eV on Mn)", "starting_structure": "a calculated one from the Alexandria database"}, "values": {"band_gap_eV": 1.88, "gap_type": "direct", "valence_top_at": "Γ", "conduction_bottom_at": "Γ", "least_direct_gap_eV": 1.88, "sizes_of_the_largest_moments_within_atomic_spheres_μB": {"Mn": 3.76}}, "ground_state": {"method": "r²SCAN+U", "program": "dft", "energy_above_hull_meV_per_atom": 18, "band_gap_eV": 0.78, "magnetic_order": "ferromagnetic", "kind_of_order_is_decided_in_this_method": false}, "notes_on_the_results": {"notes": ["Both edges belong to the majority spin.", "The remaining notes are on the crystal's structure and ground state.", "Another structure of this formula, one built by analogy in space group C2/c, lies 6 meV per atom below the crystal.", "The magnetic order is undecided, since the lowest states are too close to rank with confidence."]}, "run_times": {"this_property": ["HSE06 single point with band energies (20 atoms, 24 k-points, bands at 5 k-points, spin-polarised): 26 s on 16 vCPUs (AMD EPYC)."]}}